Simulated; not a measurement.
{"property": "core-level binding energies and their shifts (XPS)", "surface": "α-cristobalite SiO₂(101) with 4.9 single silanols per nm²", "species": "benzaldehyde (benzaldehyde), adsorbed whole. No atom of it is within bonding distance of the surface. It accepts 2 hydrogen bonds.", "structure_from": "r²SCAN+rVV10 in our DFT code relaxed it, after a search with a learned potential. It's the lowest structure found in which the adsorbate stays whole, and its reactions, which may lead lower, weren't searched for. In that functional it lies at -0.90 eV from the clean slab and the free adsorbate.", "series": ["Core levels after adsorption of aldehydes and ketones on α-cristobalite SiO₂(101) with 4.9 single silanols per nm², changing the groups on the carbonyl", "Core levels after adsorption of substituted benzenes on α-cristobalite SiO₂(101) with 4.9 single silanols per nm², changing the substituent", "Core levels after adsorption of benzaldehyde on hydroxylated crystalline oxides, changing the oxide", "Core levels after adsorption of benzaldehyde on the metals, nitrides and oxides that meet in selective deposition, changing the surface"], "slab": "The slab was cut from the bulk crystal, with two sheets of tetrahedra. Its lowest layers are held at the bulk's places, and their cut bonds are capped with H. Its top was annealed with the learned potential PET-MAD-S 1.6, and r²SCAN+rVV10 then chose among several forms. Here its cell has 65 O, 32 Si, 22 H and 7 C in all, on 1.63 nm², which makes 0.61 of the added species per nm².", "definition": "A binding energy is the energy that takes one electron out of that atom's core shell, with the other electrons relaxed and the nuclei held, as in the main line of an X-ray photoelectron spectrum (XPS). It counts from the clean face's vacuum level, with the substrate's own lines held where they are on the clean face, as spectra are aligned in practice. A measured spectrum counts from the sample's Fermi level, and so lies several eV lower, so it's the distances between the lines here, the substrate's included, that compare with one. A shift is this line less the other, so that a positive one is a higher binding energy. Its initial-state part is the change in the depth of the shell's Kohn–Sham level without a hole, and its final-state part is the rest, which is negative where the hole is better screened. Satellites, multiplets and vibrations are left out.", "method": "Plane-wave PAW DFT in VASP 6.6.1, in r²SCAN, HSE06 and PBEsol, all on that one structure, with a cutoff of 450 eV, real-space projectors, Gaussian smearing of 0.05 eV, the Γ point, and the Coulomb kernel cut off across the vacuum. The PAW files are O, Si_GW, H and C. Each energy is the difference of two self-consistent total energies, with and without the hole (ΔSCF). The hole is spherical and has no spin, and the rest of the core is frozen. The runs have no spin. The electron leaves the slab. Our own classical correction turns the thin slab, with a hole in every cell, into a thick solid with one hole. It treats the hole as a charge in a layered dielectric (after Komsa and Pasquarello, Phys. Rev. Lett. 110, 095505, 2013), whose permittivity is the slab's own answer to a field in r²SCAN. With a hole the bands' fillings are held, with few or no empty bands, so VASP's warnings of too few bands and of their order are expected. The energy is minimised until a step gains under 3 meV, or for at most 16 steps (twice, if those still gain over 30), in PBEsol from the ground state's orbitals, and then in each other functional from the last one's. That aims at the state which grows out of the ground state, though where the hole pulls an empty level down, electrons can drift into it. Charges are Bader's, from critic2, and count the hole's own. They're only a rough guide to a shift, since a hole makes its atom's basin swell, and the border between two atoms of one element moves easily. So a species' gain of Bader electrons overstates what the hole draws from the slab, most of all where its atom is bonded to the surface. A bond here is a distance within about 0.4 Å of the sum of two covalent radii.", "scale": "The calculation gives only differences, so each functional is made to match one measured line of each element, which no shift depends on: O 1s at 539.9 eV in H2O gas (as given by Ozaki et al., 2016); C 1s at 290.84 eV in CH4 gas (as given by Wang and Chong, 2025); Si 2p3/2 at 107.1 eV in SiH4 gas (our estimate from the 107.3 eV that Ozaki et al., 2016 give for Si 2p, which we take for the doublet's centre).", "known_errors": "Our lab check was on OH, water and small molecules on oxides, half of them on TiO₂. r²SCAN missed 14 measured shifts between two lines of one element in one sample by 0.30 eV on average, or 11% of their mean size (HSE06 by 0.31 eV and PBEsol by 0.29 eV), and by 1.1 at most, and had the right sign in 14 of the 14 of 0.2 eV or more. It missed 4 distances between lines of unlike elements by 0.34 eV on average, or 0.16% (HSE06 by 0.26 eV and PBEsol by 0.53 eV), and by 0.5 at most. That met our own marks. It had no case like this one, with such a species on this sort of substrate, so these values' errors may be larger. On the molecules by which we chose the PAW files, r²SCAN's shifts differed on average from those of all-electron PySCF, whose whole core relaxes, by 0.03 eV for O (2%; 8 molecules; 0.05 eV in the final-state part alone), 0.05 eV for C (1%; 10 molecules; 0.03 eV in the final-state part alone) and 0.18 eV for Si (7%; 6 molecules; 0.11 eV in the final-state part alone). In tests on a few insulators and semiconductors, a line moved by 0.03 eV on average and 0.16 at most with the holes twice as far apart, at the same coverage (21 holes, in PBEsol); by 0.03 eV on average and 0.10 at most with a thicker slab (9 holes, in PBEsol); by 0.01 eV on average and 0.08 at most with a finer k-mesh (15 holes, in PBEsol); by 0.03 eV on average and 0.13 at most with a cutoff of 600 eV and exact projectors (9 holes, in r²SCAN). Between our thin slabs of one compound, the distance of the substrate's own lines from each other varies by up to about 0.4 eV (0.7 in SrTiO₃). No shift of a surface species from a free molecule was checked against measurements, and such a one also has the error of the face's vacuum level. The lines are for this coverage, and include the field of the species in the other cells. In three PBEsol tests outside metals, a quarter of the coverage moved a line by 0.14 to 0.37 eV, or 14 to 27% of the species' change to the vacuum level. A line also depends on its structure: bonds 0.02 Å shorter moved one molecule's Hf 4f by 0.22 eV.", "substrate": {"about": "Its own lines are of a hole on one atom near the clean slab's middle, which is only 4 Å under its outermost atoms, moved by their initial-state shifts to the mean of that element's atoms there.", "binding_energy_eV": {"Si 2p3/2": {"r²SCAN": 108.64, "HSE06": 108.69, "PBEsol": 108.4}, "O 1s": {"r²SCAN": 537.97, "HSE06": 537.95, "PBEsol": 537.94}}, "electronic_permittivity_in_the_slab's_middle_in_r²SCAN": 2.2, "change_of_the_vacuum_level_from_the_clean_face's_in_r²SCAN_eV": -0.47}, "lines": [{"line": "O 1s", "atom": "O1", "which_is": "O in benzaldehyde (which has no bond to the surface), bonded to C", "atoms_like_it_with_itself": 1, "bond_lengths_ang": {"C": [1.23]}, "hydrogen_bonds": ["accepted from O, 1.77 Å from the H", "accepted from O, 1.71 Å from the H"], "height_over_the_clean_face's_outermost_heavy_atom_ang": 1.3, "binding_energy_eV": {"r²SCAN": 537.96, "HSE06": 537.95, "PBEsol": 538.02}, "shifts": [{"from": "the substrate's own line", "eV": {"r²SCAN": -0.01, "HSE06": 0.0, "PBEsol": 0.08}, "initial-state_part_in_r²SCAN_eV": 0.57, "final-state_part_in_r²SCAN_eV": -0.58}, {"from": "free benzaldehyde's O bonded to C", "eV": {"r²SCAN": 0.56, "HSE06": 0.55, "PBEsol": 0.53}, "initial-state_part_in_r²SCAN_eV": 1.35, "final-state_part_in_r²SCAN_eV": -0.79}], "in_r²SCAN": {"bader_charge_without_and_with_the_hole_e": [-1.2, -0.72], "species'_gain_of_bader_electrons_with_the_hole": 0.12, "correction_for_the_hole's_images_already_included_eV": 2.22}}, {"line": "C 1s", "atom": "C2", "which_is": "C in benzaldehyde (which has no bond to the surface), bonded to H, O and C", "atoms_like_it_with_itself": 1, "bond_lengths_ang": {"H": [1.1], "O": [1.23], "C": [1.45]}, "height_over_the_clean_face's_outermost_heavy_atom_ang": 1.8, "doubt": "Its energy was slow to settle, probably as electrons drifted into a level that the hole pulls down. So every functional's value may include some or all of that transfer, and a measured line may be split, or lie higher. ", "binding_energy_eV": {"r²SCAN": 293.27, "HSE06": 293.54, "PBEsol": 293.16}, "shifts": [{"from": "free benzaldehyde's C bonded to H, O and C", "eV": {"r²SCAN": 0.24, "HSE06": 0.29, "PBEsol": 0.18}, "initial-state_part_in_r²SCAN_eV": 1.19, "final-state_part_in_r²SCAN_eV": -0.95}], "in_r²SCAN": {"bader_charge_without_and_with_the_hole_e": [0.94, -0.15], "species'_gain_of_bader_electrons_with_the_hole": 0.12, "correction_for_the_hole's_images_already_included_eV": 2.24}}, {"line": "C 1s", "atom": "C3", "which_is": "C in benzaldehyde (which has no bond to the surface), bonded to H and 2 C", "atoms_like_it_with_itself": 5, "bond_lengths_ang": {"H": [1.08], "C": [1.38, 1.4]}, "height_over_the_clean_face's_outermost_heavy_atom_ang": 1.6, "binding_energy_eV": {"r²SCAN": 290.56, "HSE06": 290.61, "PBEsol": 290.58}, "shifts": [{"from": "free benzaldehyde's C bonded to H and 2 C (the one at 290.63 eV in r²SCAN, 1.38 and 1.40 Å from its heavy neighbours)", "eV": {"r²SCAN": -0.08, "HSE06": -0.07, "PBEsol": -0.14}, "initial-state_part_in_r²SCAN_eV": 0.6, "final-state_part_in_r²SCAN_eV": -0.68}], "in_r²SCAN": {"bader_charge_without_and_with_the_hole_e": [-0.02, -1.21], "species'_gain_of_bader_electrons_with_the_hole": 0.07, "range_of_the_like_atoms'_initial-state_shifts_from_this_one_eV": [-0.17, 0.11], "correction_for_the_hole's_images_already_included_eV": 2.25}}, {"line": "C 1s", "atom": "C4", "which_is": "C in benzaldehyde (which has no bond to the surface), bonded to 3 C", "atoms_like_it_with_itself": 1, "bond_lengths_ang": {"C": [1.4, 1.4, 1.45]}, "height_over_the_clean_face's_outermost_heavy_atom_ang": 1.9, "binding_energy_eV": {"r²SCAN": 290.83, "HSE06": 290.88, "PBEsol": 290.89}, "shifts": [{"from": "free benzaldehyde's C bonded to 3 C", "eV": {"r²SCAN": 0.05, "HSE06": 0.04, "PBEsol": 0.0}, "initial-state_part_in_r²SCAN_eV": 0.66, "final-state_part_in_r²SCAN_eV": -0.61}], "in_r²SCAN": {"bader_charge_without_and_with_the_hole_e": [-0.04, -1.25], "species'_gain_of_bader_electrons_with_the_hole": 0.08, "correction_for_the_hole's_images_already_included_eV": 2.26}}], "agreement_of_the_functionals": {"shifts_whose_sign_they_agree_on": 2, "shifts_whose_sign_they_disagree_on": 0, "other_shifts_within_0.1_eV_of_zero_in_one_or_more": 3, "their_mean_span": "0.07 eV, or 37% of the shifts' mean size"}, "clean_face's_top_atoms'_binding_energies_in_r²SCAN_eV": ["O bonded to H and Si, 0.3 Å deep: 538.52", "O bonded to 2 Si, 1.3 Å deep: 538.13", "O bonded to 2 Si, 1.9 Å deep: 538.04", "O bonded to 2 Si, 2.9 Å deep: 537.98"], "structure": {"about": "In Å, with z along the outward normal. The atoms with lines are numbered, and the rest of the species and the slab's nearest atoms follow.", "cell_ang": [[12.857, 0.0, 0.0], [-2.052, 12.692, 0.0], [0.0, 0.0, 22.0]], "atoms": ["O1 0.00 0.00 0.00", "C2 1.09 -0.15 0.55", "C3 1.85 2.21 0.28", "C4 2.10 0.89 0.68", "C 2.86 3.15 0.38", "C 4.11 2.78 0.86", "C 4.37 1.47 1.26", "C 3.36 0.53 1.17", "H 1.35 -1.13 0.97", "H 0.88 2.49 -0.10", "H 2.68 4.17 0.07", "H 4.90 3.53 0.92", "H 5.35 1.20 1.62", "H 3.54 -0.50 1.46", "H -0.84 1.29 -0.75", "H -0.79 -1.26 -0.96", "O 2.59 -1.49 -1.27", "O -1.42 1.95 -1.19", "O 4.60 4.83 -1.63", "H 5.53 4.82 -1.35", "O -1.37 -1.86 -1.45", "O 0.23 3.58 -2.55", "H 2.52 -2.45 -1.33", "Si -1.04 2.57 -2.63", "O 1.41 0.18 -2.98", "O 2.75 3.73 -3.24", "Si 4.31 4.09 -3.06"]}, "run_times": ["the ground state of a slab in VASP, in PBEsol and then r²SCAN and then HSE06, with its answer to a field (126 atoms): 1,735 s on 16 vCPUs (AMD EPYC).", "a core hole of a slab in VASP, in PBEsol and then r²SCAN and then HSE06, 4 runs (126 atoms): 725 to 1,002 s each on 16 vCPUs (AMD EPYC)."]}